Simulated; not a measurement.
{"formula": "C13H6F4I2N2S", "space_group": "P-1", "property": "relaxed structure and formation energy", "method": {"name": "r²SCAN+rVV10", "program": "dft", "known_error": "On molecular and organic crystals with hydrogen in our tests, none with a Hubbard U, it put 14 formation energies 0.1 eV per atom below their measured enthalpies, and made volumes 5% too small, on average. Its competing phases and elements may have used any of our builds. Put on one zero, their energies agreed within 0.13 meV per atom in nine of ten, but about one magnetic run in fifty ended in another state."}, "notes": ["The values with spin–orbit coupling rest on a further run, with no atom moved. All the others leave it out.", "The hull is built from a list of measured and predicted phases of these elements, in the same method. Most of those were relaxed by a learned potential and then loosely by DFT, which in a few left the potential's cell as it was.", "The formation energy leaves out zero-point energy, which matters with so much hydrogen, and in our tests those of compounds rich in N–H bonds lay 0.06 to 0.19 eV per atom below their measured enthalpies.", "The cohesive energy is relative to free atoms, and not to free molecules.", "An organic compound can lie far above the hull and still keep, since its bonds change only over high barriers.", "The groups are judged by their atoms' distances, and leave out bonds to metals.", "A label such as C1 counts that element's sites, in the structure's order.", "The formation energy is relative to graphite, H₂ molecules, N₂ molecules, orthorhombic S₈, solid I₂ and F₂ molecules.", "Our list of phases has no other structure of this formula, so none was compared.", "In a crystal of molecules, the gap in r²SCAN+rVV10 was typically 35 to 45% narrower than by G₀W₀ in our tests."], "values": {"formation_energy_eV_per_atom": -0.238, "energy_above_hull_meV_per_atom": 317, "cohesive_energy_eV_per_atom": 5.0, "band_gap_eV": 2.54, "gap_is_direct": false, "least_direct_gap_eV": 2.56, "density_g_per_cm3": 2.41, "volume_Å3_per_atom": 13.59, "magnetic_order": "none", "formation_energy_with_spin_orbit_eV_per_atom": -0.237, "band_gap_with_spin_orbit_eV": 2.55, "least_direct_gap_with_spin_orbit_eV": 2.57, "covalent_groups_of_non_metals_per_formula_unit": {"C6F4I2": 1, "C7H6N2S": 1}, "dimensions_of_bonding": 0, "is_polar": false, "nearest_neighbours_Å": {"H–N": 1.03, "C–H": 1.08, "C–F": 1.33, "C–N": 1.35, "C–C": 1.38, "C–S": 1.69, "C–I": 2.09}, "neighbours": {"C1 and C4": "2 C at 1.39 to 1.40 Å (119° apart) and 1 I at 2.09 to 2.11 Å", "C2, C5, C6 and C7": "1 F at 1.33 to 1.34 Å and 2 C at 1.38 to 1.39 Å", "C3": "2 N at 1.35 Å (107° apart) and 1 S at 1.69 Å", "C8 and C9": "1 N at 1.38 Å and 2 C at 1.39 to 1.40 Å", "C10, C11, C12 and C13": "1 H at 1.08 Å and 2 C at 1.39 to 1.40 Å (C–C–C 117 to 122°)", "H1 and H2": "1 N at 1.03 Å, facing 1 S at 2.26 to 2.27 Å (N–H···S 172 to 175°)", "H3, H4, H5 and H6": "1 C at 1.08 Å", "N1 and N2": "1 H at 1.03 Å and 2 C at 1.35 to 1.38 Å (C–N–C 110°)", "S": "1 C at 1.69 Å", "I1 and I2": "1 C at 2.09 to 2.11 Å", "F1, F2, F3 and F4": "1 C at 1.33 to 1.34 Å"}, "lowest_mixture_of_other_formulas": [{"formula": "C", "share_of_atoms": 0.459}, {"formula": "NH4(HF)3F", "space_group": "R3c", "share_of_atoms": 0.367, "formation_energy_eV_per_atom": -1.365, "structure_is_from": "the Materials Project"}, {"formula": "I2", "share_of_atoms": 0.071}, {"formula": "N2", "space_group": "P4_2/mnm", "share_of_atoms": 0.041, "formation_energy_eV_per_atom": -0.047, "structure_is_from": "the Materials Project"}, {"formula": "S", "share_of_atoms": 0.036}, {"formula": "CF4", "space_group": "C2/c", "share_of_atoms": 0.025, "formation_energy_eV_per_atom": -2.036, "structure_is_from": "the Materials Project"}], "energy_above_that_mixture_meV_per_atom": 317}, "structure": {"cell": {"a": 7.934, "b": 8.471, "c": 12.323, "alpha": 87.93, "beta": 83.83, "gamma": 67.54}, "sites": [["C", "2i", 0.0187, 0.2267, 0.0266], ["C", "2i", 0.0579, 0.1918, 0.1342], ["C", "2i", 0.1008, 0.7124, 0.5365], ["C", "2i", 0.139, 0.123, 0.9431], ["C", "2i", 0.211, 0.0535, 0.1604], ["C", "2i", 0.2911, 0.9843, 0.9705], ["C", "2i", 0.3272, 0.9479, 0.0781], ["C", "2i", 0.3469, 0.5355, 0.6132], ["C", "2i", 0.3533, 0.6989, 0.6089], ["C", "2i", 0.3716, 0.4073, 0.3064], ["C", "2i", 0.3801, 0.5695, 0.3006], ["C", "2i", 0.4795, 0.3983, 0.6588], ["C", "2i", 0.4949, 0.7304, 0.6482], ["H", "2i", 0.15, 0.4513, 0.554], ["H", "2i", 0.1617, 0.9315, 0.546], ["H", "2i", 0.2577, 0.3891, 0.275], ["H", "2i", 0.274, 0.6727, 0.2638], ["H", "2i", 0.4734, 0.2726, 0.6634], ["H", "2i", 0.5013, 0.8559, 0.6443], ["N", "2i", 0.1904, 0.5497, 0.5676], ["N", "2i", 0.1995, 0.8033, 0.561], ["S", "2i", 0.1023, 0.2118, 0.5179], ["I", "2i", 0.109, 0.1687, 0.7758], ["I", "2i", 0.2221, 0.5663, -0.0006], ["F", "2i", 0.0499, 0.7098, 0.784], ["F", "2i", 0.2457, 0.0214, 0.2639], ["F", "2i", 0.4101, 0.8814, 0.8935], ["F", "2i", 0.4742, 0.8148, 0.1029]], "relaxed_in": "r²SCAN+rVV10", "before_relaxation": {"source": "a measured one from the Crystallography Open Database", "space_group": "P-1", "cell": {"a": 8.237, "b": 8.559, "c": 12.643, "alpha": 88.74, "beta": 85.27, "gamma": 66.51}, "sites": [["C", "2i", 0.0121, 0.2325, 0.0254], ["C", "2i", 0.056, 0.1979, 0.129], ["C", "2i", 0.0973, 0.7127, 0.5355], ["C", "2i", 0.1306, 0.1301, 0.9456], ["C", "2i", 0.2079, 0.0635, 0.1557], ["C", "2i", 0.2807, 0.9944, 0.9747], ["C", "2i", 0.3169, 0.961, 0.078], ["C", "2i", 0.3368, 0.5388, 0.6112], ["C", "2i", 0.3457, 0.695, 0.6056], ["C", "2i", 0.3854, 0.4075, 0.3142], ["C", "2i", 0.3939, 0.5662, 0.3078], ["C", "2i", 0.471, 0.4018, 0.6571], ["C", "2i", 0.4821, 0.7239, 0.6419], ["H", "2i", 0.1433, 0.4703, 0.5575], ["H", "2i", 0.1835, 0.9066, 0.5396], ["H", "2i", 0.2905, 0.391, 0.2889], ["H", "2i", 0.3025, 0.6549, 0.2779], ["H", "2i", 0.4674, 0.2947, 0.663], ["H", "2i", 0.485, 0.8313, 0.6369], ["N", "2i", 0.1845, 0.551, 0.5683], ["N", "2i", 0.1935, 0.8009, 0.5573], ["S", "2i", 0.0995, 0.212, 0.5214], ["I", "2i", 0.0992, 0.1711, 0.7822], ["I", "2i", 0.2216, 0.5629, 0.0034], ["F", "2i", 0.0535, 0.7033, 0.7916], ["F", "2i", 0.2365, 0.0387, 0.2585], ["F", "2i", 0.3975, 0.8885, 0.8992], ["F", "2i", 0.4643, 0.8277, 0.1022]]}}, "measured": ["Measured at an unlisted temperature: a = 8.237 Å, b = 8.559 Å, c = 12.643 Å, α = 88.74°, β = 85.27° and γ = 66.51° (Arman et al., Chemical communications (Cambridge, England), 2010; COD 7105311). The relaxed volume is 6.6% smaller. In the measured cell, the relaxed fractional coordinates put every atom but H within 0.17 Å of its measured place, and every H within 0.34 Å. A measured place of H is often rough, above all where it was found with X-rays, which hardly see H and put it too near the atom that it is bonded to. One C atom's 2 nearest C in the measured crystal lie at a mean of 1.36 Å, and in the relaxed one the same atoms lie at a mean of 1.40 Å. Either the calculation or the measurement may be at fault, since published coordinates are often much less sure than the cell."], "notes_on_the_results": {"notes": ["DFT reaches this structure both by itself and after a learned potential has taken the relaxation's first steps. No distortion of lower symmetry was looked for, except any that an order of spins or orbitals brings, so the crystal may be unstable against one.", "Its volume ends 7% smaller than in the measured structure from which it began. The calculation leaves out thermal and zero-point expansion.", "The strongest bonds, judged by their lengths, form separate C₇H₆N₂S and C₆I₂F₄ groups, and the shortest contact between those is H–S at 2.26 Å. That joins two of one kind of part, and not parts of different kinds. Between atoms other than H it is N–F at 2.94 Å.", "No moments survive from a start with parallel spins.", "The band gap is indirect, from the zone-boundary point k = (0.5, 0.5, 0.5) to the zone-boundary point k = (0, 0, 0.5). The least direct gap lies at the zone-boundary point k = (0, 0, 0.5). Here k is in the reciprocal axes of the conventional cell."]}, "run_times": {"relaxation_and_ground_state": ["The learned potential PET-MAD, first guess at the structure, which DFT may not use (56 atoms): 42 s on 4 vCPUs (AMD EPYC).", "r²SCAN+rVV10 single point, 3 runs (56 atoms): from 13 s (12 k-points) to 36 s (18 k-points, spin-polarised) on 16 vCPUs (Intel Xeon), summing to 76 s.", "r²SCAN+rVV10 relaxation, 4 runs (56 atoms): from 31 s (18 k-points, 2 steps) to 81 s (18 k-points, 13 steps) on 16 vCPUs (Intel Xeon), summing to 3.2 min.", "r²SCAN+rVV10 single point with band energies, 2 runs (56 atoms, 18 k-points): 44 s (bands at 46 k-points) and 54 s (bands at 66 k-points) on 16 vCPUs (Intel Xeon).", "r²SCAN+rVV10+SOC single point with band energies (56 atoms, 12 k-points, bands at 13 k-points): 43 s on 16 vCPUs (Intel Xeon).", "Together these used 1.9 vCPU-hours."]}}